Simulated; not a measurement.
{"material": "amorphous Si₅₇H₄₃ at 1.706 g/cm³", "family": "covalent amorphous films", "design": {"base": "Si", "second": "H", "second_percent": 43, "third": null, "third_percent": 0, "fourth": null, "fourth_percent": 0, "packing": 82}, "nominal_atomic_percent": {"H": 43.0, "Si": 57.0}, "method": "Learned potentials (NEPs) cooled 6 melts of about 144 atoms (starting temperature 2100 to 2400 K) at 4.7 to 75 K/ps, at the design's density. Of several coolings of each, the amorphous one of lowest energy was annealed by the learned potential PET-MAD. The amorphous ones were 6 from NEP89. r²SCAN+rVV10 then relaxed each glass's atoms at 0 K. Springs hindered gas molecules from forming while it was hot, and where there is Si they also hinder any O from bonding to C or H. The density is an input. So fast a quench leaves far more dangling bonds than a real film has, and the composition may really crystallise or unmix. VASP then calculated the cells in r²SCAN+rVV10 at one k-point, without spin. A learned potential proposes how the ions follow a strain or a field, and directions in which it slides are pinned. That can leave one cell's modulus a fifth too high. The moduli are Voigt's averages, an upper bound. Neighbours are counted within 0.4 Å of the sum of their covalent radii but not across four-membered rings, and their means are over the atoms other than hydrogen. The mean bond length averages each kind of bond's median, and leaves out bonds to hydrogen. The formation energy is from the elements' crystals and molecules, with no correction. The electrons' responses are plain r²SCAN's. The spectrum is of independent electrons on a finer mesh, with the empty bands raised by HSE06's shift. The index is at 633 nm, from ε∞ in a finite field, with that spectrum's dispersion.", "check_against_measurements": {"summary": "Against measurements on deposited films, at their measured densities, this method's mean error, and its root-mean-square error in a change, were: Young's modulus 15% high and 31% (9 cases, and 4 with no value); index 31% high and 76% (10 cases, and 7 with no value); dielectric constant κ 4% low and 23% (13 cases, and 1 with no value). Over amorphous materials of all sorts, they were 1% high and 2% for 50 bond lengths, and 1% high and 13% for 53 coordination numbers. The index did no better than predicting no change. No formation energy or thermal conductivity was compared.", "properties": {"Young's modulus": {"bar": "missed, with an error in a change of 31%, against a bar of 22% and 143% for predicting no change", "least_change_taken_as_resolved": "37%"}, "dielectric constant κ": {"bar": "missed, with an error in a change of 23%, against a bar of 15% and 40% for predicting no change", "least_change_taken_as_resolved": "27%"}, "mean bond length": {"bar": "missed, with an error in a change of 2.7% among films, against a bar of 2% and 22% for predicting no change", "least_change_taken_as_resolved": "4%"}, "mean coordination number": {"bar": "missed, with an error in a change of 13% (15% among films), against a bar of 10% and 69% for predicting no change", "least_change_taken_as_resolved": "17%"}}, "failed": {"refractive index": "an error in a change of 76%, against a bar of 3.5% and 18% for predicting no change"}}, "density_g_per_cm3": {"mean": 1.706, "standard_error": 0.0, "cells": 6}, "youngs_modulus_gpa": {"mean": 43.653, "standard_error": 0.796, "cells": 6}, "refractive_index": {"mean": 2.919, "standard_error": 0.024, "cells": 2}, "static_dielectric_constant": {"mean": 8.488, "standard_error": 0.091, "cells": 2}, "mean_coordination": {"mean": 3.982, "standard_error": 0.006, "cells": 6}, "mean_bond_length_angstrom": {"mean": 2.352, "standard_error": 0.002, "cells": 6}, "formation_energy_ev_per_atom": {"mean": 0.158, "standard_error": 0.003, "cells": 6}, "pressure_gpa": {"mean": 0.028, "standard_error": 0.097, "cells": 6}, "neighbours": {"H": {"Si": {"number": 1.013, "median_distance_angstrom": 1.491}}, "Si": {"H": {"number": 0.765, "median_distance_angstrom": 1.491}, "Si": {"number": 3.217, "median_distance_angstrom": 2.352}}}, "notes_on_the_results": {"remarks": ["Cell 2 gave no response to a field. Its gap in r²SCAN is under 0.25 eV, which is too narrow for a finite field.", "Cell 4 gave no response to a field. Its ε∞ was very uneven or far too large, as a level in the gap can make it, and is left out.", "HSE06's highest filled and lowest empty levels at Γ, which may be a defect's, lie 0.92, 0.42, 0.90, 0.29 eV apart in the cells. It puts the six levels on each side of the gap 0.43 eV further apart, on average, than r²SCAN does.", "The cells' own indices are 2.894, 2.943.", "These cells' mean spectrum absorbs at the index's wavelength (α is about 40,000 cm⁻¹), so that figure is the real part."]}, "run_times": ["melt and quenches on learned NEPs in LAMMPS, and an anneal on PET-MAD-S 1.6, 6 runs (144 to 145 atoms): 8,584 to 8,764 s each on 4 vCPUs (AMD EPYC).", "r²SCAN+rVV10 relaxation in VASP, 6 runs (144 to 145 atoms): 490 to 1,137 s each on 16 vCPUs (AMD EPYC, Intel Xeon).", "r²SCAN response to a field in VASP, 3 runs (144 atoms): 1,142 to 1,513 s each on 16 vCPUs (AMD EPYC, Intel Xeon).", "r²SCAN+rVV10 force constants in VASP, 3 runs (144 atoms): 634 to 796 s each on 16 vCPUs (AMD EPYC, Intel Xeon).", "r²SCAN+rVV10 elastic constants in VASP, 6 runs (144 to 145 atoms): 654 to 1,147 s each on 16 vCPUs (AMD EPYC, Intel Xeon).", "HSE06 levels in VASP, 4 runs (144 atoms): 74 to 384 s each on 16 vCPUs (AMD EPYC).", "r²SCAN optical spectrum in VASP, 4 runs (144 atoms): 273 to 759 s each on 16 vCPUs (AMD EPYC, Intel Xeon).", "r²SCAN response to a field in VASP, with no result: 70 s on 16 vCPUs (AMD EPYC).", "r²SCAN response to a field in VASP (again, by damped steps, as the Born charges had missed their sum rule) (144 atoms): 2,823 s on 16 vCPUs (Intel Xeon)."]}